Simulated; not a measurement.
{"formula": "Sr3Ta2O8", "space_group": "R-3m", "property": "orbital make-up of the electronic states", "method": {"name": "r²SCAN, with Löwdin's projections of the states", "program": "our DFT code", "known_error": "In our tests on 61 crystals, our DFT code and VASP agreed within 0.05 eV on a centre and 1 point on a share nine times in ten, but another choice of orbitals often changes a share by 10 to 60% of itself, and typically moves a centre by 0.1 eV, or by 0.3 for an early metal's d and 0.7 for a metal's p."}, "notes": ["Our DFT code projects the states on free atoms' orbitals, made orthogonal by Löwdin's method, and our own script averages over energy, so counts and shares are approximate.", "A shell's centre is the mean energy of the middle 80% of its filled states, over all its element's atoms, and its marks are the means around their 10% and 90% points. Its count includes its share of the bonds, so a formally empty shell has one too.", "What a shell has below the lowest energy that is counted, as in the 2s bands of N, O and F, is left out, so its count can be short.", "Energies are from the valence-band top, and states are counted down to −12 eV. A shell may have gaps between its marks, so its centre is a mean and needn't be a level. Weight in a distant band can pull a mark far out, and the centre too.", "The shares of the highest filled and the lowest empty state are means over any states that are degenerate with them. Those within 0.3 eV can differ, since a flatter band nearby can outweigh that state.", "The empty d shell of Sr is projected on for the shares, and not for the counts.", "The d shell of Sr is wide enough to take in part of the neighbours' states, so its weight in the filled states can be too high.", "These states are calculated without spin–orbit coupling, which would split Ta 5d.", "The remaining notes are on the crystal's structure and ground state.", "In a wide-gap oxide of Ti, V, Nb, Ta, Mo or W, the gap in r²SCAN is typically 0 to 15% below the measured edge of absorption, by our tests."], "caution": "Some of these results are doubtful; see the notes after them.", "structure": {"cell": {"a": 5.939, "c": 20.08}, "sites": [["Sr", "3a", 0, 0, 0], ["Sr", "6c", 0, 0, 0.1941], ["Ta", "6c", 0, 0, 0.4039], ["O", "6c", 0, 0, 0.3127], ["O", "18h", 0.1631, 0.8369, 0.1007]], "relaxed_in": "r²SCAN", "starting_structure": "a calculated one from the Alexandria database"}, "values": {"filled_shells": {"Ta 5d": {"electrons_per_atom": 2.6, "centre_eV": -2.55, "lower_mark_eV": -3.1, "upper_mark_eV": -1.9}, "O 2p": {"electrons_per_atom": 5.0, "centre_eV": -1.47, "lower_mark_eV": -2.9, "upper_mark_eV": -0.3}}, "shares_within_0.3_eV_of_the_valence_band_top_percent": {"O 2p": 97, "Sr 4d": 1, "the rest": 2}, "shares_within_0.3_eV_of_the_conduction_band_bottom_percent": {"Sr 4d": 13, "O 2p": 4, "the rest": 83}, "shares_of_the_highest_filled_state_percent": {"O 2p": 98, "the rest": 2}, "shares_of_the_lowest_empty_state_percent": {"Sr 4d": 13, "O 2p": 2, "the rest": 85}}, "ground_state": {"method": "r²SCAN", "program": "our DFT code", "energy_above_hull_meV_per_atom": 95, "magnetic_order": "none"}, "notes_on_the_results": {"notes": ["The rest of the states lies in shells that aren't named, such as most elements' outer s, or in no orbital, as between the atoms. At the conduction-band bottom it is so large that the named shells are a poor description. Most metals' empty p shells aren't projected on, so their neighbours' counts and shares take in part of that weight.", "The remaining notes are on the crystal's structure and ground state.", "Another structure of this formula, one from the Materials Project in space group C2/c, lies 27 meV per atom below the crystal."]}, "run_times": {"this_property": ["Our DFT code, r²SCAN single point with density of states, 2 runs (13 atoms, 5×5×5 k-mesh, 11×11×11 k-mesh for the density of states): 15 to 16 s each on 16 vCPUs (AMD EPYC).", "Of these, the runs added for the analysis of the shells (methods run: r²SCAN) used 4.0 vCPU-minutes.", "Of these, the runs added for the analysis of the band edges (methods run: r²SCAN) used 4.3 vCPU-minutes.", "A calculation may also rest on runs that weren't added for it."]}}